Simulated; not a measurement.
{"formula": "Pd5ZnSi", "space_group": "P4/mmm", "property": "plasma frequency and Fermi velocity", "method": {"name": "r²SCAN", "program": "The DFT code and BoltzTraP2 26.3.1", "known_error": "In our tests on 28 metals, its plasma frequencies missed the measured ones by 13% in the median and were mostly too high, most of all in the magnets Fe and FeSn, at 1.7 and 2.6 times the measured."}, "notes": ["BoltzTraP2 interpolated the bands from 192 irreducible k-points. The sums over the Fermi surface are at 300 K, without spin–orbit coupling. The plasma frequency is Drude's, unscreened. All electrons are taken to have one mean free path λ, which isn't calculated. Correlations that make electrons heavier are left out."], "values": {"plasma_frequency_eV": 5.63, "rms_fermi_velocity_1e5_m_per_s": 7.17, "resistivity_times_mean_free_path_1e-16_ohm_m2": 11.8, "lowest_plasma_frequency_eV": 5.38, "highest_plasma_frequency_eV": 6.09, "resistivity_times_mean_free_path_along_best_axis_1e-16_ohm_m2": 9.31, "resistivity_times_mean_free_path_along_worst_axis_1e-16_ohm_m2": 13.6}, "structure": {"cell": {"a": 3.945, "c": 6.691}, "sites": [["Pd", "1a", 0, 0, 0], ["Pd", "4i", 0, 0.5, 0.2885], ["Zn", "1c", 0.5, 0.5, 0], ["Si", "1b", 0, 0, 0.5]], "relaxed_in": "r²SCAN", "starting_structure": "a calculated one from the Alexandria database"}, "ground_state": {"method": "r²SCAN", "program": "dft", "energy_above_hull_meV_per_atom": 45, "magnetic_order": "none"}, "notes_on_the_results": {"notes": ["The plasma frequency is 5.38 eV in the ab plane and 6.09 along c, with a root mean square of 5.63. On their own k-mesh, these sums have 0.35 states per eV and atom at the Fermi level.", "The resistivity times λ is 13.6 × 10⁻¹⁶ Ω m² in the ab plane and 9.31 along c, with a harmonic mean of 11.8."]}, "run_times": {"this_property": ["r²SCAN single point with band energies, 2 runs (7 atoms, 392 k-points): 15 s (bands at 84 k-points) and 19 s (bands at 192 k-points) on 4 vCPUs (AMD EPYC).", "r²SCAN single point with band energies (7 atoms, 392 k-points, bands at 320 k-points): 13 s on 16 vCPUs (AMD EPYC).", "BoltzTraP2, band interpolation and Boltzmann transport, 2 runs (7 atoms, 6 bands): 10 s (84 irreducible k-points) and 13 s (192 irreducible k-points) on 4 vCPUs (AMD EPYC).", "Together these used 7.3 vCPU-minutes."]}}